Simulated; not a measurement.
{"material": "amorphous LaYO₃ on InGaAs₂", "family": "amorphous insulators on silicon, germanium and other cubic channels", "design": {"channel": "InGaAs2", "host": "La", "guest": "Y", "share": 0.5, "nitrogen": 0}, "what": "one periodic stack of amorphous LaYO₃ and InGaAs₂(001), with two interfaces", "formula": "Ga24In24La26Y26As40O90", "method": "A stack is periodic, with two abrupt interfaces on InGaAs₂(001), and has no native oxide, interlayer, hydrogen or fixed charge. Both of the channel's faces end in Ga and In. The insulator has just enough extra anions to take the electrons of the faces' cut bonds. The channel is an unstrained, ordered cell of eight atoms, and not a random alloy. The insulator was melted and quenched between the faces by the learned potential PET-MAD, with every mass set to 25 u, under restraints that keep the channel whole, its back bonds free of anions, the anions apart and the film unpolarised. Then r²SCAN relaxed it for up to about eight steps at one k-point, with the channel's inner planes held, and lined up the two sides by the potentials at their atoms. The insulator's edges are medians over 6 cells of the glass alone, which PET-MAD quenched and r²SCAN relaxed. They are from PBE0 with 1/ε∞ of exact exchange, in one snapshot of PET-MAD's zero-point and 300 K vibrations. The channel's edges are HSE06's at r²SCAN's lattice, with the valence edge raised as spin–orbit coupling raises r²SCAN's. The code is our DFT code, but for the channel's lattice and spin–orbit shift and the glass's ε∞, which are VASP's.", "check_against_measurements": {"summary": "This method failed its check, against internal photoemission from one group on 12 channels and photoemission from seven groups on silicon. Between channels, a change in the insulator's conduction edge over the channel's valence edge was 0.68 eV off (root mean square), where 0.5 was allowed and predicting no change gives 0.70. A change of insulator was 0.69 eV off for electrons, against 0.64, and 0.87 for holes, against 0.92. Without silica, both were about twice as far off as predicting no change. Against internal photoemission, the conduction edges of insulators other than silica lay 0.5 eV too low on silicon, on average, and 0.5 eV too high on germanium. Barriers for holes were 0.7 eV too high on average, and Al₂O₃'s and HfO₂'s on silicon 0.9 to 2.3 eV too high. Nine of the alloy channels weren't compared, SiGe among them. The channel's gap, which the barrier for electrons subtracts, is unchecked, as are the density, the permittivity and the bonds.", "properties": {}}, "caveats": ["The potential feels no long-range field, and it sets where the ions near the interface end up, and so the interface's dipole. Melting eight pairs again in r²SCAN moved their mean barriers by up to 0.7 eV, and the standard errors leave that out.", "A stack has a gap if r²SCAN gives it over 0.3 eV at its one k-point. The others are averaged in, and the mean is unsound if they are the majority.", "By our own rule, a cell is partly crystallised if its cations' strongest Bragg peak is over half a perfect crystal's. Glassy ones have 0.15 to 0.4 of it, and some lie between.", "The hybrid's gaps of these glasses can miss those of real films by about 2 eV either way. Silica's is 9.9 eV against a measured 8.9 (Afanas'ev and Stesmans, 2000)."], "this_stack": {"electron_barrier_ev": 2.79, "hole_barrier_ev": 2.075, "r2scan_gap_at_one_k_point_ev": 1.493}, "mean_of_all_stacks": {"electron_barrier_ev": 2.634, "hole_barrier_ev": 2.231, "percent_with_a_gap": 100.0}, "partly_crystallised": false, "strongest_bragg_peak_of_the_cations": 0.278, "mean_atom_of_the_channel_faces": {"bonds_to_insulator_anions": 2.0, "bonds_to_insulator_cations": 0.0, "bonds_along_the_face": 0.0, "share_with_under_four_bonds": 0.125}, "largest_force_left_ev_angstrom": 0.065, "quench_ps": 13.8, "structure_from_learned_potential": {"lattice_angstrom": [[11.782, 0.0, 0.0], [0.0, 11.782, 0.0], [0.0, 0.0, 34.217]], "sites_fractional": [["Ga", 0.9736, 0.0281, 0.4308], ["In", 0.2793, 0.284, 0.4167], ["Ga", 0.0374, 0.5546, 0.4415], ["In", 0.2626, 0.7727, 0.4291], ["Ga", 0.4923, 0.987, 0.422], ["In", 0.6982, 0.2123, 0.4292], ["Ga", 0.4829, 0.4984, 0.4226], ["In", 0.7899, 0.7878, 0.438], ["As", 0.101, 0.3861, 0.3933], ["As", 0.3847, 0.1231, 0.3822], ["As", 0.1076, 0.8931, 0.3928], ["As", 0.377, 0.6345, 0.3832], ["As", 0.6152, 0.3771, 0.3873], ["As", 0.8681, 0.1377, 0.384], ["As", 0.6242, 0.8621, 0.3882], ["As", 0.8979, 0.6386, 0.394], ["Ga", 0.9981, 0.2544, 0.3445], ["In", 0.2427, 0.9965, 0.3435], ["Ga", 0.004, 0.7571, 0.3462], ["In", 0.2431, 0.4979, 0.3443], ["Ga", 0.5038, 0.2538, 0.3421], ["In", 0.7471, 0.9955, 0.3434], ["Ga", 0.5031, 0.7499, 0.343], ["In", 0.7592, 0.5074, 0.3469], ["As", 0.1151, 0.125, 0.3013], ["As", 0.385, 0.375, 0.3013], ["As", 0.1151, 0.625, 0.3013], ["As", 0.385, 0.875, 0.3013], ["As", 0.6151, 0.125, 0.3013], ["As", 0.885, 0.375, 0.3013], ["As", 0.6151, 0.625, 0.3013], ["As", 0.885, 0.875, 0.3013], ["Ga", 0.0, 0.0, 0.2582], ["In", 0.25, 0.25, 0.2582], ["Ga", 0.0, 0.5, 0.2582], ["In", 0.25, 0.75, 0.2582], ["Ga", 0.5, 0.0, 0.2582], ["In", 0.75, 0.25, 0.2582], ["Ga", 0.5, 0.5, 0.2582], ["In", 0.75, 0.75, 0.2582], ["As", 0.1151, 0.375, 0.2152], ["As", 0.385, 0.125, 0.2152], ["As", 0.1151, 0.875, 0.2152], ["As", 0.385, 0.625, 0.2152], ["As", 0.6151, 0.375, 0.2152], ["As", 0.885, 0.125, 0.2152], ["As", 0.6151, 0.875, 0.2152], ["As", 0.885, 0.625, 0.2152], ["Ga", 0.0, 0.25, 0.1722], ["In", 0.25, 0.0, 0.1722], ["Ga", 0.0, 0.75, 0.1722], ["In", 0.25, 0.5, 0.1722], ["Ga", 0.5, 0.25, 0.1722], ["In", 0.75, 0.0, 0.1722], ["Ga", 0.5, 0.75, 0.1722], ["In", 0.75, 0.5, 0.1722], ["As", 0.1151, 0.125, 0.1291], ["As", 0.385, 0.375, 0.1291], ["As", 0.1151, 0.625, 0.1291], ["As", 0.385, 0.875, 0.1291], ["As", 0.6151, 0.125, 0.1291], ["As", 0.885, 0.375, 0.1291], ["As", 0.6151, 0.625, 0.1291], ["As", 0.885, 0.875, 0.1291], ["Ga", 0.0008, 0.0027, 0.0835], ["In", 0.2469, 0.2488, 0.0845], ["Ga", 0.9976, 0.5041, 0.086], ["In", 0.2535, 0.7436, 0.0861], ["Ga", 0.5027, 0.0032, 0.0867], ["In", 0.753, 0.2469, 0.0828], ["Ga", 0.5048, 0.4948, 0.0861], ["In", 0.7524, 0.747, 0.0861], ["As", 0.1171, 0.388, 0.0431], ["As", 0.3892, 0.122, 0.0404], ["As", 0.1233, 0.8672, 0.0408], ["As", 0.3913, 0.6175, 0.0432], ["As", 0.6143, 0.374, 0.0393], ["As", 0.8914, 0.133, 0.0348], ["As", 0.6206, 0.8797, 0.0445], ["As", 0.8746, 0.6164, 0.0401], ["Ga", 0.9939, 0.3099, 0.9923], ["In", 0.3097, 0.946, 0.0038], ["Ga", 0.9851, 0.7489, 0.0003], ["In", 0.2766, 0.4812, 0.9983], ["Ga", 0.4894, 0.2575, 0.9957], ["In", 0.7687, 0.9738, 0.9981], ["Ga", 0.5151, 0.743, 0.0047], ["In", 0.7395, 0.4971, 0.9905], ["O", 0.9964, 0.974, 0.905], ["Y", 0.6364, 0.1485, 0.8086], ["O", 0.2799, 0.531, 0.7214], ["Y", 0.6032, 0.6381, 0.915], ["La", 0.0613, 0.0376, 0.9627], ["O", 0.6414, 0.3696, 0.6452], ["O", 0.5528, 0.5162, 0.7458], ["La", 0.1318, 0.0476, 0.5215], ["O", 0.9918, 0.997, 0.8132], ["O", 0.0712, 0.2235, 0.5552], ["O", 0.5127, 0.577, 0.4675], ["O", 0.2175, 0.0232, 0.7789], ["La", 0.7902, 0.645, 0.5495], ["O", 0.7637, 0.54, 0.797], ["O", 0.5626, 0.126, 0.5814], ["La", 0.2535, 0.3065, 0.5753], ["La", 0.0924, 0.9377, 0.6721], ["Y", 0.3826, 0.4857, 0.504], ["Y", 0.8245, 0.3742, 0.9026], ["O", 0.7505, 0.788, 0.8007], ["O", 0.0813, 0.451, 0.7712], ["La", 0.0623, 0.3393, 0.6826], ["La", 0.6489, 0.3205, 0.5824], ["O", 0.2182, 0.4561, 0.5313], ["O", 0.1863, 0.757, 0.689], ["O", 0.4487, 0.9111, 0.5358], ["Y", 0.3294, 0.8462, 0.9127], ["O", 0.663, 0.9775, 0.5228], ["Y", 0.344, 0.596, 0.8523], ["Y", 0.947, 0.1395, 0.5964], ["O", 0.9469, 0.006, 0.5479], ["La", 0.3661, 0.4274, 0.6675], ["O", 0.3713, 0.2583, 0.6278], ["Y", 0.4112, 0.6348, 0.761], ["O", 0.4495, 0.6013, 0.6534], ["O", 0.3014, 0.1449, 0.5318], ["O", 0.1831, 0.4943, 0.9485], ["Y", 0.6802, 0.1092, 0.9106], ["O", 0.9134, 0.0084, 0.6432], ["O", 0.3978, 0.8862, 0.4503], ["O", 0.2371, 0.9769, 0.9495], ["La", 0.833, 0.1198, 0.6931], ["Y", 0.1079, 0.6281, 0.634], ["Y", 0.1441, 0.6315, 0.5249], ["La", 0.1119, 0.6394, 0.7444], ["Y", 0.8125, 0.8191, 0.6548], ["La", 0.7013, 0.6454, 0.734], ["O", 0.3838, 0.3541, 0.9688], ["O", 0.1351, 0.9743, 0.6022], ["O", 0.2863, 0.9444, 0.8612], ["O", 0.7412, 0.7228, 0.8819], ["La", 0.3109, 0.1293, 0.8415], ["O", 0.4087, 0.8234, 0.9754], ["La", 0.6047, 0.9485, 0.7204], ["La", 0.6036, 0.3358, 0.7149], ["O", 0.6289, 0.0267, 0.8573], ["La", 0.3802, 0.7808, 0.6728], ["O", 0.0215, 0.6528, 0.5734], ["O", 0.4017, 0.2999, 0.7217], ["O", 0.9921, 0.5231, 0.6705], ["O", 0.4636, 0.1236, 0.7899], ["O", 0.0169, 0.1207, 0.473], ["O", 0.9395, 0.2459, 0.7283], ["O", 0.5048, 0.6662, 0.8147], ["O", 0.992, 0.7418, 0.8691], ["La", 0.6203, 0.9052, 0.5848], ["Y", 0.8864, 0.8271, 0.9168], ["O", 0.1256, 0.222, 0.8753], ["O", 0.2724, 0.7003, 0.608], ["O", 0.382, 0.3912, 0.4472], ["O", 0.9467, 0.4807, 0.8679], ["O", 0.7743, 0.4507, 0.7142], ["Y", 0.0872, 0.5998, 0.9042], ["O", 0.7481, 0.6488, 0.665], ["La", 0.2938, 0.8651, 0.5731], ["O", 0.4672, 0.4216, 0.5565], ["O", 0.8421, 0.1914, 0.8997], ["O", 0.8823, 0.3866, 0.9658], ["Y", 0.0649, 0.1335, 0.7675], ["O", 0.9789, 0.0039, 0.7248], ["La", 0.1385, 0.8464, 0.8284], ["O", 0.4002, 0.9934, 0.6982], ["O", 0.2463, 0.694, 0.7925], ["O", 0.9563, 0.245, 0.8138], ["Y", 0.8629, 0.6661, 0.8314], ["Y", 0.8728, 0.9046, 0.7709], ["La", 0.4776, 0.1012, 0.644], ["O", 0.574, 0.0959, 0.4509], ["O", 0.9943, 0.6965, 0.9498], ["O", 0.7873, 0.2328, 0.4801], ["O", 0.7285, 0.7247, 0.4893], ["O", 0.4923, 0.5147, 0.8822], ["O", 0.5946, 0.7084, 0.5596], ["Y", 0.8065, 0.4832, 0.6517], ["Y", 0.3354, 0.114, 0.7413], ["O", 0.3792, 0.474, 0.8019], ["Y", 0.9962, 0.8477, 0.5797], ["O", 0.6186, 0.6572, 0.9774], ["O", 0.644, 0.2967, 0.8667], ["O", 0.3525, 0.6626, 0.5265], ["O", 0.7407, 0.9576, 0.9383], ["La", 0.5278, 0.7624, 0.4951], ["O", 0.161, 0.6437, 0.4578], ["O", 0.6841, 0.4677, 0.9313], ["O", 0.9859, 0.7447, 0.7833], ["O", 0.9173, 0.8834, 0.9815], ["O", 0.2291, 0.7137, 0.8855], ["O", 0.2073, 0.2518, 0.7993], ["O", 0.0009, 0.7895, 0.6424], ["O", 0.4329, 0.8998, 0.6204], ["O", 0.9216, 0.2601, 0.6456], ["O", 0.7783, 0.8385, 0.7179], ["O", 0.133, 0.8323, 0.5312], ["La", 0.8655, 0.3808, 0.7717], ["O", 0.6223, 0.1422, 0.6927], ["O", 0.5131, 0.7637, 0.7268], ["O", 0.825, 0.2169, 0.5569], ["O", 0.9866, 0.5096, 0.4899], ["O", 0.6589, 0.9318, 0.6525], ["O", 0.0913, 0.2342, 0.9594], ["O", 0.1979, 0.4387, 0.6325], ["O", 0.1794, 0.2076, 0.7173], ["La", 0.4516, 0.6056, 0.5882], ["Y", 0.222, 0.3264, 0.9198], ["Y", 0.8144, 0.0566, 0.5075], ["O", 0.2029, 0.4709, 0.8703], ["O", 0.6759, 0.3091, 0.7782], ["La", 0.4911, 0.0898, 0.5182], ["La", 0.598, 0.8307, 0.8402], ["Y", 0.9752, 0.1171, 0.8634], ["Y", 0.2746, 0.3812, 0.7615], ["Y", 0.0895, 0.3693, 0.8337], ["O", 0.3716, 0.2609, 0.8884], ["O", 0.4842, 0.7644, 0.8914], ["O", 0.5745, 0.2087, 0.953], ["O", 0.8652, 0.9402, 0.4564], ["La", 0.5821, 0.4633, 0.8153], ["O", 0.7301, 0.0389, 0.7663], ["La", 0.9438, 0.3145, 0.5107], ["O", 0.771, 0.4776, 0.5826], ["O", 0.8082, 0.8071, 0.5865], ["Y", 0.5174, 0.349, 0.9113]]}, "structure_after_r2scan": {"lattice_angstrom": [[11.782, 0.0, 0.0], [0.0, 11.782, 0.0], [0.0, 0.0, 34.217]], "sites_fractional": [["Ga", 0.969, 0.0283, 0.4303], ["In", 0.2724, 0.2798, 0.4153], ["Ga", 0.0298, 0.5574, 0.4457], ["In", 0.2583, 0.767, 0.4326], ["Ga", 0.4885, 0.9829, 0.423], ["In", 0.6933, 0.2079, 0.4311], ["Ga", 0.4833, 0.492, 0.422], ["In", 0.788, 0.7866, 0.4383], ["As", 0.0971, 0.3863, 0.3926], ["As", 0.3838, 0.1212, 0.3823], ["As", 0.1071, 0.8904, 0.3941], ["As", 0.3755, 0.6335, 0.3849], ["As", 0.615, 0.3716, 0.3869], ["As", 0.8649, 0.1405, 0.3842], ["As", 0.622, 0.8604, 0.3884], ["As", 0.8985, 0.6394, 0.3943], ["Ga", 0.998, 0.2536, 0.3446], ["In", 0.2413, 0.9944, 0.3441], ["Ga", 0.0043, 0.7566, 0.3467], ["In", 0.2426, 0.4977, 0.345], ["Ga", 0.5026, 0.2519, 0.3421], ["In", 0.7465, 0.9948, 0.3442], ["Ga", 0.5006, 0.7485, 0.3436], ["In", 0.7591, 0.5063, 0.3479], ["As", 0.1151, 0.125, 0.3013], ["As", 0.385, 0.375, 0.3013], ["As", 0.1151, 0.625, 0.3013], ["As", 0.385, 0.875, 0.3013], ["As", 0.6151, 0.125, 0.3013], ["As", 0.885, 0.375, 0.3013], ["As", 0.6151, 0.625, 0.3013], ["As", 0.885, 0.875, 0.3013], ["Ga", 0.0, 0.0, 0.2582], ["In", 0.25, 0.25, 0.2582], ["Ga", 0.0, 0.5, 0.2582], ["In", 0.25, 0.75, 0.2582], ["Ga", 0.5, 0.0, 0.2582], ["In", 0.75, 0.25, 0.2582], ["Ga", 0.5, 0.5, 0.2582], ["In", 0.75, 0.75, 0.2582], ["As", 0.1151, 0.375, 0.2152], ["As", 0.385, 0.125, 0.2152], ["As", 0.1151, 0.875, 0.2152], ["As", 0.385, 0.625, 0.2152], ["As", 0.6151, 0.375, 0.2152], ["As", 0.885, 0.125, 0.2152], ["As", 0.6151, 0.875, 0.2152], ["As", 0.885, 0.625, 0.2152], ["Ga", 0.0, 0.25, 0.1722], ["In", 0.25, 0.0, 0.1722], ["Ga", 0.0, 0.75, 0.1722], ["In", 0.25, 0.5, 0.1722], ["Ga", 0.5, 0.25, 0.1722], ["In", 0.75, 0.0, 0.1722], ["Ga", 0.5, 0.75, 0.1722], ["In", 0.75, 0.5, 0.1722], ["As", 0.1151, 0.125, 0.1291], ["As", 0.385, 0.375, 0.1291], ["As", 0.1151, 0.625, 0.1291], ["As", 0.385, 0.875, 0.1291], ["As", 0.6151, 0.125, 0.1291], ["As", 0.885, 0.375, 0.1291], ["As", 0.6151, 0.625, 0.1291], ["As", 0.885, 0.875, 0.1291], ["Ga", 0.0016, 0.0014, 0.0835], ["In", 0.2491, 0.2463, 0.085], ["Ga", 0.9986, 0.503, 0.0864], ["In", 0.2547, 0.7422, 0.0864], ["Ga", 0.5045, 0.0008, 0.0869], ["In", 0.7534, 0.2463, 0.0834], ["Ga", 0.5054, 0.4938, 0.0864], ["In", 0.7539, 0.745, 0.0859], ["As", 0.1184, 0.385, 0.0451], ["As", 0.3907, 0.1189, 0.0418], ["As", 0.1238, 0.8671, 0.0423], ["As", 0.3913, 0.615, 0.0441], ["As", 0.6145, 0.3722, 0.041], ["As", 0.892, 0.1304, 0.0367], ["As", 0.6212, 0.8775, 0.0449], ["As", 0.8766, 0.6135, 0.0406], ["Ga", 0.9939, 0.3017, 0.9958], ["In", 0.3088, 0.9443, 0.0048], ["Ga", 0.9889, 0.7483, 0.002], ["In", 0.2782, 0.4744, 0.9999], ["Ga", 0.4918, 0.2528, 0.9977], ["In", 0.7712, 0.9707, 0.9988], ["Ga", 0.516, 0.7395, 0.0054], ["In", 0.7401, 0.4921, 0.9919], ["O", 0.995, 0.9618, 0.9041], ["Y", 0.6369, 0.1373, 0.8103], ["O", 0.2799, 0.5203, 0.7244], ["Y", 0.6039, 0.6302, 0.9159], ["La", 0.0612, 0.0349, 0.9598], ["O", 0.6475, 0.3577, 0.6463], ["O", 0.5553, 0.5078, 0.7478], ["La", 0.1286, 0.041, 0.5194], ["O", 0.9954, 0.9875, 0.8138], ["O", 0.0751, 0.2148, 0.5552], ["O", 0.5224, 0.56, 0.4675], ["O", 0.2227, 0.0207, 0.7793], ["La", 0.7995, 0.6326, 0.5483], ["O", 0.7658, 0.5286, 0.8005], ["O", 0.5679, 0.1159, 0.583], ["La", 0.2577, 0.2966, 0.5766], ["La", 0.0908, 0.9227, 0.673], ["Y", 0.3871, 0.471, 0.5029], ["Y", 0.8264, 0.3621, 0.9062], ["O", 0.7522, 0.7775, 0.8015], ["O", 0.08, 0.4442, 0.7744], ["La", 0.0631, 0.3322, 0.6835], ["La", 0.6522, 0.3114, 0.5829], ["O", 0.2257, 0.4511, 0.5336], ["O", 0.191, 0.744, 0.6875], ["O", 0.4524, 0.8981, 0.5376], ["Y", 0.3293, 0.8368, 0.914], ["O", 0.6647, 0.9678, 0.5241], ["Y", 0.3436, 0.5843, 0.8537], ["Y", 0.9551, 0.1257, 0.5968], ["O", 0.9481, 0.9953, 0.5478], ["La", 0.3657, 0.418, 0.669], ["O", 0.3741, 0.2495, 0.6303], ["Y", 0.4126, 0.6229, 0.7631], ["O", 0.436, 0.5962, 0.6516], ["O", 0.3029, 0.1173, 0.5386], ["O", 0.1825, 0.4849, 0.951], ["Y", 0.6804, 0.1029, 0.912], ["O", 0.9111, 0.9927, 0.6432], ["O", 0.3961, 0.8811, 0.4511], ["O", 0.2381, 0.9718, 0.9505], ["La", 0.8386, 0.11, 0.6924], ["Y", 0.1077, 0.6175, 0.6335], ["Y", 0.1644, 0.6355, 0.5318], ["La", 0.115, 0.6284, 0.7464], ["Y", 0.8119, 0.8091, 0.6556], ["La", 0.7042, 0.6363, 0.7362], ["O", 0.3865, 0.3492, 0.9715], ["O", 0.1287, 0.9721, 0.6057], ["O", 0.2823, 0.9344, 0.8633], ["O", 0.7424, 0.7156, 0.8834], ["La", 0.3113, 0.1184, 0.8427], ["O", 0.4074, 0.8205, 0.9776], ["La", 0.6099, 0.939, 0.7224], ["La", 0.6076, 0.3267, 0.7164], ["O", 0.6312, 0.017, 0.8593], ["La", 0.3879, 0.7764, 0.6763], ["O", 0.0159, 0.6462, 0.5725], ["O", 0.408, 0.2921, 0.7245], ["O", 0.9919, 0.513, 0.6703], ["O", 0.4644, 0.1116, 0.7921], ["O", 0.012, 0.121, 0.4724], ["O", 0.9422, 0.2355, 0.7299], ["O", 0.5051, 0.6559, 0.817], ["O", 0.9919, 0.7295, 0.8714], ["La", 0.622, 0.8874, 0.5849], ["Y", 0.8866, 0.8174, 0.9184], ["O", 0.121, 0.2108, 0.8793], ["O", 0.2514, 0.6869, 0.5942], ["O", 0.3788, 0.3854, 0.445], ["O", 0.9514, 0.4668, 0.8734], ["O", 0.7775, 0.4423, 0.7156], ["Y", 0.0872, 0.5891, 0.9067], ["O", 0.7464, 0.6401, 0.6677], ["La", 0.2936, 0.8778, 0.5754], ["O", 0.4685, 0.4072, 0.5564], ["O", 0.8473, 0.1792, 0.9039], ["O", 0.8808, 0.3778, 0.9699], ["Y", 0.0681, 0.1263, 0.7686], ["O", 0.9837, 0.9954, 0.7261], ["La", 0.1357, 0.8333, 0.8313], ["O", 0.4071, 0.9842, 0.7], ["O", 0.2468, 0.6826, 0.7949], ["O", 0.9576, 0.2358, 0.8156], ["Y", 0.8631, 0.6581, 0.8326], ["Y", 0.8758, 0.8958, 0.7721], ["La", 0.4874, 0.0934, 0.6453], ["O", 0.57, 0.0902, 0.4522], ["O", 0.9979, 0.692, 0.9522], ["O", 0.7762, 0.2251, 0.4828], ["O", 0.7327, 0.7189, 0.4892], ["O", 0.4933, 0.5048, 0.884], ["O", 0.5946, 0.6934, 0.5593], ["Y", 0.8056, 0.4772, 0.6523], ["Y", 0.3414, 0.1073, 0.7419], ["O", 0.3801, 0.4633, 0.8036], ["Y", 0.9958, 0.8392, 0.5806], ["O", 0.618, 0.6512, 0.9787], ["O", 0.6468, 0.2809, 0.8715], ["O", 0.3629, 0.65, 0.5212], ["O", 0.7418, 0.9506, 0.9398], ["La", 0.5298, 0.7487, 0.4948], ["O", 0.1532, 0.6432, 0.4627], ["O", 0.6856, 0.4606, 0.9335], ["O", 0.9866, 0.7346, 0.7851], ["O", 0.9195, 0.8809, 0.9834], ["O", 0.2298, 0.7025, 0.8877], ["O", 0.2074, 0.2451, 0.8037], ["O", 0.9999, 0.7753, 0.6431], ["O", 0.4333, 0.8854, 0.6222], ["O", 0.9301, 0.2411, 0.6469], ["O", 0.7838, 0.8315, 0.719], ["O", 0.1373, 0.8334, 0.5327], ["La", 0.8676, 0.371, 0.7729], ["O", 0.6276, 0.1322, 0.6954], ["O", 0.5161, 0.7529, 0.7299], ["O", 0.8283, 0.2045, 0.5586], ["O", 0.9667, 0.496, 0.4892], ["O", 0.6574, 0.9203, 0.6539], ["O", 0.0952, 0.2296, 0.9637], ["O", 0.2001, 0.4301, 0.6335], ["O", 0.1859, 0.2133, 0.7221], ["La", 0.4429, 0.5976, 0.586], ["Y", 0.2223, 0.3171, 0.9218], ["Y", 0.8131, 0.0506, 0.5087], ["O", 0.2047, 0.4594, 0.8733], ["O", 0.6771, 0.299, 0.7809], ["La", 0.494, 0.0773, 0.52], ["La", 0.5999, 0.8222, 0.8413], ["Y", 0.9729, 0.1079, 0.8635], ["Y", 0.273, 0.3686, 0.7631], ["Y", 0.0891, 0.3604, 0.8367], ["O", 0.3718, 0.2479, 0.8917], ["O", 0.4859, 0.7585, 0.8938], ["O", 0.5775, 0.2019, 0.956], ["O", 0.8631, 0.9388, 0.4561], ["La", 0.5835, 0.4532, 0.8169], ["O", 0.7291, 0.0237, 0.7706], ["La", 0.9408, 0.3073, 0.5118], ["O", 0.7766, 0.4688, 0.5835], ["O", 0.8088, 0.7953, 0.5876], ["Y", 0.517, 0.3398, 0.9133]]}, "definitions": "The barrier for holes is the channel's valence edge less the insulator's, and that for electrons is the insulator's conduction edge less the channel's. By our own rule, the glass's valence edge passes over one filled level for every 20 anions, which in oxides usually puts it 0.2 to 0.7 eV under the highest, and with nitrogen can put it further. Its conduction edge passes over up to as many empty levels that are spread over fewer than ten atoms.", "run_times": ["r²SCAN and HSE06 on the channel's crystal in our DFT code (8 atoms): 279 s on 16 vCPUs (AMD EPYC).", "melt, quench and vibrations of the glass with PET-MAD, 6 runs (95 atoms): 1,310 to 1,797 s each on 4 vCPUs (AMD EPYC).", "r²SCAN relaxation of the glass in our DFT code, 6 runs (95 atoms): 314 to 618 s each on 16 vCPUs (AMD EPYC, Intel Xeon).", "levels of the glass in our DFT code, once with HSE06 and twice with dielectric-dependent PBE0, 6 runs (95 atoms): 247 to 301 s each on 16 vCPUs (AMD EPYC).", "melt and quench of the insulator on the channel with PET-MAD, 10 runs (230 atoms): 493 to 1,729 s each on 16 vCPUs (AMD EPYC, Intel Xeon).", "r²SCAN relaxation of the stack in our DFT code, 10 runs (230 atoms): 365 to 614 s each on 16 vCPUs (AMD EPYC, Intel Xeon)."]}